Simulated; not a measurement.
{"formula": "Th2Tl", "space_group": "I4/mcm", "property": "electron–phonon coupling and superconductivity", "method": {"name": "Harmonic phonons and their coupling to the electrons by linear response in r²SCAN, without spin–orbit coupling, and then the isotropic Eliashberg equations, with an assumed μ* of 0.13, the conventional value (arXiv:cond-mat/9604124), which we take at the phonons' root mean square energy", "program": "dft", "known_error": "In our tests on 39 superconductors it gave 0.3 to 5.5 times the measured transition temperature, and typically 1.3 times, on 20 its λ was typically 1.5 times the value inferred from experiment, and a few metals that hardly superconduct, or don't, got transitions of up to 12 K."}, "notes": ["The mesh of phonons stands for a supercell 12 Å wide. The electrons' smearing of 0.4 eV, with which the phonons were calculated, can hide a weak charge-density wave. For the sums over the Fermi surface, the phonons and their coupling were interpolated onto a much denser mesh.", "Spin–orbit coupling is left out, which may matter with Th and Tl.", "A transition temperature of zero means that none was found down to 0.1 K.", "Our own script gets the gap at 0 K, which is Δ and not 2Δ, from the isotropic transition by Mitrović's fit, the coherence length from that gap, and the penetration depth from λ and the plasma energy, as means over directions for a crystal without defects."], "caution": "Some of these results are doubtful; see the notes after them.", "structure": {"cell": {"a": 7.789, "c": 6.18}, "sites": [["Th", "8h", 0.1516, 0.6516, 0], ["Tl", "4a", 0, 0, 0.25]], "relaxed_in": "r²SCAN", "starting_structure": "a calculated one from the Materials Project"}, "values": {"electron_phonon_coupling_lambda": 0.44, "lambda_by_the_element_that_moves": {"Th": 0.32, "Tl": 0.12}, "three_lowest_branches_share_of_lambda_percent": 36, "most_strongly_coupled_share_of_the_zone_that_gives_half_of_lambda_percent": 44, "superconducting_temperature_K": 0.25, "superconducting_temperature_at_other_mu_star_K": {"0.10": 0.51, "0.16": 0}, "superconducting_temperature_anisotropic_K": 0.27, "superconducting_temperature_by_mcmillans_formula_K": 0.28, "superconducting_temperature_by_allen_and_dynes_formula_K": 0.28, "superconducting_gap_meV": 0.038, "london_penetration_depth_nm": 70, "coherence_length_nm": 1700, "sommerfeld_coefficient_with_phonon_enhancement_mJ_per_K2_per_mol_of_formula_units": 7.7, "states_of_both_spins_at_fermi_level_per_eV_per_atom": 0.75, "plasma_energy_eV": 3.4, "root_mean_square_fermi_speed_1e6_m_per_s": 0.43, "coupling_weighted_logarithmic_mean_phonon_energy_meV": 7.1, "coupling_weighted_root_mean_square_phonon_energy_meV": 8.1, "lambda_times_mean_square_phonon_energy_meV2": 29, "phonon_energy_below_which_half_of_lambda_lies_meV": 7.2, "highest_phonon_energy_meV": 16}, "ground_state": {"method": "r²SCAN", "program": "dft", "energy_above_hull_meV_per_atom": 3, "magnetic_order": "none"}, "notes_on_the_results": {"notes": ["The density of states is averaged over much less than 0.1 eV, and a mean over that range differs from it.", "The anisotropic transition temperature is from equations that let the gap vary over the Fermi surface, and follow the density of states away from the Fermi level. At a quarter of that temperature, the middle 90% of the states at the Fermi level have gaps of 0.026 to 0.052 meV, a spread of 66% of their mean. With a transition under 1 K, that spread is unsure, and isn't among the values.", "With an eighth of the points on the mesh for the Fermi surface, λ comes out within 1%, and the transition within 0.1 K. The full mesh's density of states is within 3% of the converged one. The phonons' own mesh wasn't refined."]}, "run_times": {"this_property": ["r²SCAN single point, 2 runs (6 atoms): 3 s (45 k-points) and 43 s (8×8×8 k-mesh) on 4 vCPUs.", "r²SCAN relaxation (6 atoms, 192 k-points, 3 steps): 12 s on 4 vCPUs (Intel Xeon 6975P-C).", "r²SCAN DFPT electron–phonon coupling with its ground state, Boltzmann resistivity and Eliashberg equations (6 atoms, 6×6×6 k-mesh, 2×2×2 q-mesh, 14×14×14 fine k- and q-mesh): 35 min on 16 vCPUs (Intel Xeon).", "Together these used 9.3 vCPU-hours."]}}